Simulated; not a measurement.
{"conductor": "MoP (WC type)", "space_group": "P-6m2 (187)", "shape": "a free-standing (0001) film with both faces ending in Mo", "atoms_in_the_bare_cut's_repeat": "Mo3P2", "cover_on_the_upper_face": "N", "nominal_thickness_nm_at_r²SCAN's_lattice": 0.8, "series": ["The (0001) films of MoP (WC type) with both faces ending in Mo, with N on the upper face", "Covers on the 0.80 nm (0001) film of MoP (WC type) with both faces ending in Mo"], "about": "The ballistic conductance counts the channels that are open along the current, with the atoms at rest. It's the most that this perfect periodic structure could pass, with ideal contacts, and isn't a resistivity: a real line conducts far less once it's longer than a mean free path, and roughness can scatter its surface's states most.", "method": "Plane-wave PAW DFT in VASP, in r²SCAN, PBEsol, RPBE and PBEsol+SOC, at 450 eV, with the datasets N, P and Mo_pv, about 13 Å of vacuum and no dipole correction. The structure is r²SCAN's, and in PBEsol and RPBE it's scaled evenly to that method's own bulk volume, without being relaxed again. PBEsol+SOC adds spin–orbit coupling to PBEsol's converged potential, without further self-consistency. The self-consistent run, which gives the work function, has a Gaussian smearing of 0.06 eV, and k-points that span 60 Å or more. In its fixed potential we took the bands and their slopes at 1014 k-points in r²SCAN, on a mesh that is 3 times as fine near the Fermi level. Our own script then continued each level linearly across its cell of that mesh, found the chemical potential at 300 K, and averaged the number of open channels over the electrons' energies. The bulk's values are calculated likewise, along the same direction. The nominal thickness is that of a layer that holds the conductor's atoms at the bulk's mean volume for an atom. The adsorption energy is over the bare film and half of a molecule of N2, at 0 K and with no zero-point energy, so a negative one binds. 1 fΩ m² is 10⁻¹⁵ Ω m², and one quantum is 77.5 µS.", "structure_found_by": "It's a flat cut through the crystal. It keeps r²SCAN's bulk lattice along its plane, in the shortest repeat. PBEsol relaxed all its atoms, both as cut and from a shaken start with no symmetry. The shaken one ended no lower, to within 4 meV, so r²SCAN then relaxed the other. Longer repeats and other packings weren't searched, so it needn't be the lowest form, and a real film might reconstruct or break up. One N atom in each 2 of those repeats was then set on the upper face at 6 places in turn, and the whole film was shaken and relaxed in PBEsol. Those ended up to 0.22 eV apart, and r²SCAN relaxed the lowest, in any symmetry that it nearly had and that cost it no energy. It did the same for the next that was over 0.02 eV higher, and this is the lower of the two. Other coverages, other orders and starts beneath the face weren't tried. The cover has one atom in every 2 repeats of the bare film, or 5.5 per nm². It's perfectly ordered, so it changes the bands but scatters nothing. Its atoms lie 3.2 Å apart, in rows that are 5.6 Å apart and run at 60° to [11-20] and 30° to [1-100]. r²SCAN's relaxation has 0.1 eV of smearing, and k-points that span 40 Å or more. With those it also tried a start with parallel moments and one with mixed signs. No moment of 0.1 μB stayed that lowers the cell by 3 meV, so the final runs start with no spin. The bare film, with which it's compared, is magnetic.", "tests": "Our sums gave free electrons' exact conductance within 1% in one, two and three dimensions, but they can miscount at a node or a small gap, usually upwards, unless the mesh there is very fine. Several metals' bulk conductances are within about 1% of those that a second code, our DFT code, gave by another method, and CoSi's and CuAl2's within 3%. A finer mesh moved most tested bulks' by at most about 1%. In seven films, of Cu, Ru, Mo, NiAl, MoP, CoSi and NbAs, a cutoff of 600 eV, 5 Å more vacuum, denser k-points or a finer mesh for the bands moved r²SCAN's conductance by at most 1.1%, its excess energy by 0.4% and its work function by 0.03 eV (0.7%). ", "lab_check": "The conductance hasn't been checked against measurements. The work functions missed our check, on 24 clean faces of ten elements, in films of 1.5 nm or more, against Derry, Kern and Worth's recommended values (as arXiv:1902.07811 quotes them). On average r²SCAN's were 0.28 eV (5.9%) off, PBEsol's 0.20 eV (4.2%) and RPBE's 0.41 eV (8.7%), mostly too low, where our mark was 5%. Their changes between faces were 38 to 43% off, against a mark of 35%, though about 89% had the right sign.", "doubts": ["Some of these results are doubtful; see the notes after them."], "results": {"r²SCAN": {"ballistic_conductance_along": {"[11-20]": {"in_quanta_of_2e2_over_h_per_nm_of_width": 3.39, "per_area_of_the_cross_section_per_fOhm_m2": 0.331, "the_bulk's_per_fOhm_m2": 0.6, "over_the_bulk's": 0.551, "over_the_bare_film's": 0.474, "quanta_with_the_chemical_potential_shifted_by_eV": {"-0.2": 5.32, "-0.1": 4.52, "+0.1": 3.24, "+0.2": 4.02}, "conductivity_over_the_bulk's_if_all_states_had_one_lifetime": 0.177}, "[1-100]": {"in_quanta_of_2e2_over_h_per_nm_of_width": 3.95, "per_area_of_the_cross_section_per_fOhm_m2": 0.385, "the_bulk's_per_fOhm_m2": 0.593, "over_the_bulk's": 0.649, "over_the_bare_film's": 0.54, "quanta_with_the_chemical_potential_shifted_by_eV": {"-0.2": 6.28, "-0.1": 5.44, "+0.1": 3.85, "+0.2": 5.18}, "conductivity_over_the_bulk's_if_all_states_had_one_lifetime": 0.226}}, "density_of_states_at_the_chemical_potential_per_eV_and_atom_of_the_conductor": 0.637, "the_bulk's_density_of_states": 0.369, "mean_of_the_two_faces'_work_functions_eV": 4.47, "adsorption_energy_eV_per_atom": -2.24}, "PBEsol": {"lengths_scaled_by": 0.993, "ballistic_conductance_along": {"[11-20]": {"in_quanta_of_2e2_over_h_per_nm_of_width": 4.2, "per_area_of_the_cross_section_per_fOhm_m2": 0.413, "the_bulk's_per_fOhm_m2": 0.628, "over_the_bulk's": 0.657, "over_the_bare_film's": 0.397, "quanta_with_the_chemical_potential_shifted_by_eV": {"-0.2": 5.3, "-0.1": 4.68, "+0.1": 4.34, "+0.2": 4.29}, "conductivity_over_the_bulk's_if_all_states_had_one_lifetime": 0.234}, "[1-100]": {"in_quanta_of_2e2_over_h_per_nm_of_width": 4.73, "per_area_of_the_cross_section_per_fOhm_m2": 0.464, "the_bulk's_per_fOhm_m2": 0.62, "over_the_bulk's": 0.748, "over_the_bare_film's": 0.442, "quanta_with_the_chemical_potential_shifted_by_eV": {"-0.2": 6.3, "-0.1": 5.62, "+0.1": 5.23, "+0.2": 5.54}, "conductivity_over_the_bulk's_if_all_states_had_one_lifetime": 0.272}}, "density_of_states_at_the_chemical_potential_per_eV_and_atom_of_the_conductor": 0.745, "the_bulk's_density_of_states": 0.384, "mean_of_the_two_faces'_work_functions_eV": 4.49, "adsorption_energy_eV_per_atom": -2.3}, "RPBE": {"lengths_scaled_by": 1.0061, "ballistic_conductance_along": {"[11-20]": {"in_quanta_of_2e2_over_h_per_nm_of_width": 4.0, "per_area_of_the_cross_section_per_fOhm_m2": 0.387, "the_bulk's_per_fOhm_m2": 0.604, "over_the_bulk's": 0.641, "over_the_bare_film's": 0.395, "quanta_with_the_chemical_potential_shifted_by_eV": {"-0.2": 5.33, "-0.1": 4.65, "+0.1": 4.08, "+0.2": 4.18}, "conductivity_over_the_bulk's_if_all_states_had_one_lifetime": 0.227}, "[1-100]": {"in_quanta_of_2e2_over_h_per_nm_of_width": 4.53, "per_area_of_the_cross_section_per_fOhm_m2": 0.439, "the_bulk's_per_fOhm_m2": 0.597, "over_the_bulk's": 0.735, "over_the_bare_film's": 0.442, "quanta_with_the_chemical_potential_shifted_by_eV": {"-0.2": 6.32, "-0.1": 5.6, "+0.1": 4.9, "+0.2": 5.41}, "conductivity_over_the_bulk's_if_all_states_had_one_lifetime": 0.27}}, "density_of_states_at_the_chemical_potential_per_eV_and_atom_of_the_conductor": 0.754, "the_bulk's_density_of_states": 0.408, "mean_of_the_two_faces'_work_functions_eV": 4.26, "adsorption_energy_eV_per_atom": -1.79}, "PBEsol+SOC": {"lengths_scaled_by": 0.993, "ballistic_conductance_along": {"[11-20]": {"in_quanta_of_2e2_over_h_per_nm_of_width": 4.25, "per_area_of_the_cross_section_per_fOhm_m2": 0.417, "the_bulk's_per_fOhm_m2": 0.627, "over_the_bulk's": 0.665, "over_the_bare_film's": 0.413, "quanta_with_the_chemical_potential_shifted_by_eV": {"-0.2": 5.28, "-0.1": 4.67, "+0.1": 4.18, "+0.2": 4.25}, "conductivity_over_the_bulk's_if_all_states_had_one_lifetime": 0.236}, "[1-100]": {"in_quanta_of_2e2_over_h_per_nm_of_width": 4.8, "per_area_of_the_cross_section_per_fOhm_m2": 0.471, "the_bulk's_per_fOhm_m2": 0.619, "over_the_bulk's": 0.761, "over_the_bare_film's": 0.461, "quanta_with_the_chemical_potential_shifted_by_eV": {"-0.2": 6.28, "-0.1": 5.6, "+0.1": 5.03, "+0.2": 5.49}, "conductivity_over_the_bulk's_if_all_states_had_one_lifetime": 0.278}}, "density_of_states_at_the_chemical_potential_per_eV_and_atom_of_the_conductor": 0.754, "the_bulk's_density_of_states": 0.385}}, "agreement_on_the_conductance_per_area": {"[11-20]": {"range_across_methods_as_percent_of_their_mean": 22, "it_is": "below the bulk's in every method"}, "[1-100]": {"range_across_methods_as_percent_of_their_mean": 20, "it_is": "below the bulk's in every method"}}, "inside_the_film": {"about": "In r²SCAN. The shares of the conductance along [11-20] weigh each state by its projections on the atoms' spheres, which favour d orbitals.", "layers": 5, "spacings_of_the_top_layers_in_the_bulk_and_here_A": [[1.59, 1.601], [1.59, 1.569], [1.59, 1.689]], "the_cover": {"atoms_per_nm2": 5.5, "height_over_the_conductor's_highest_atom_A": 0.93, "bonds_within_1.25_times_its_shortest_A": {"Mo": [1.94, 1.94, 2.06]}, "percent_of_the_conductance": 1.2}, "percent_of_the_conductance_by_layer_from_the_top": [["Mo2", 27.9], ["P2", 1.1], ["Mo2", 35.4], ["P2", 1.1], ["Mo2", 33.4]]}, "structure_in_r²SCAN": {"repeat_A": [[4.8539, 2.8024, 0.0], [-1.618, 2.8024, 0.0]], "currents'_directions": {"[11-20]": [1.0, 0.0, 0.0], "[1-100]": [0.0, -1.0, 0.0]}, "atoms_A": [["Mo", 0.016, 0.01, 7.595], ["P", 1.638, 0.946, 8.987], ["Mo", 0.026, 0.015, 10.647], ["P", 1.579, 0.912, 12.254], ["Mo", -0.196, -0.113, 13.774], ["Mo", 1.627, 2.808, 7.593], ["P", 3.241, 3.74, 8.979], ["Mo", 1.626, 2.807, 10.697], ["P", 3.291, 3.769, 12.227], ["Mo", 1.868, 2.947, 13.91], ["N", 3.133, 1.809, 14.837]]}, "notes_on_the_results": {"doubts": ["Of the bare film. It has moments in r²SCAN, unlike the bulk in these runs. r²SCAN tends to overestimate a metal's moments, so they may be too large or spurious.", "Of the bare film. The methods differ by over half on the largest moment, which is part of their spread."]}, "run_times": ["r²SCAN relaxation of a bulk crystal, in VASP, 4 runs (1 to 2 atoms): 13 to 80 s each on 16 vCPUs (AMD EPYC).", "r²SCAN bands of a bulk crystal, in VASP (2 atoms): 307 s on 16 vCPUs (AMD EPYC).", "PBEsol relaxation of a bulk crystal, in VASP, 4 runs (1 to 2 atoms): 6 to 25 s each on 16 vCPUs (AMD EPYC).", "PBEsol bands of a bulk crystal, in VASP (2 atoms): 85 s on 16 vCPUs (Intel Xeon).", "RPBE relaxation of a bulk crystal, in VASP, 4 runs (1 to 2 atoms): 9 to 28 s each on 16 vCPUs (AMD EPYC).", "RPBE bands of a bulk crystal, in VASP (2 atoms): 112 s on 16 vCPUs (AMD EPYC).", "PBEsol bands with spin–orbit coupling of a bulk crystal, in VASP (2 atoms): 344 s on 16 vCPUs (AMD EPYC).", "PBEsol relaxation of a film, in VASP, 10 runs (5 to 11 atoms): 47 to 992 s each on 16 vCPUs (AMD EPYC, Intel Xeon).", "r²SCAN relaxation of a film, in VASP, 4 runs (5 to 11 atoms): 129 to 1,156 s each on 16 vCPUs (AMD EPYC).", "r²SCAN single point of a film, in VASP, 9 runs (5 to 11 atoms): 277 to 779 s each on 16 vCPUs (AMD EPYC, Intel Xeon).", "r²SCAN bands of a film, in VASP, 2 runs (5 to 11 atoms): 3,010 to 7,002 s each on 16 vCPUs (AMD EPYC).", "r²SCAN single point of a bulk crystal, in VASP, 2 runs (1 to 2 atoms): 17 to 59 s each on 16 vCPUs (AMD EPYC, Intel Xeon).", "PBEsol bands of a film, in VASP, 2 runs (5 to 11 atoms): 1,839 to 3,624 s each on 16 vCPUs (AMD EPYC).", "PBEsol single point of a film, in VASP, 3 runs (5 atoms): 99 to 324 s each on 16 vCPUs (AMD EPYC, Intel Xeon).", "PBEsol single point of a bulk crystal, in VASP, 2 runs (1 to 2 atoms): 12 to 16 s each on 16 vCPUs (AMD EPYC, Intel Xeon).", "RPBE bands of a film, in VASP, 2 runs (5 to 11 atoms): 1,174 to 3,372 s each on 16 vCPUs (AMD EPYC).", "RPBE single point of a film, in VASP, 3 runs (5 atoms): 124 to 252 s each on 16 vCPUs (AMD EPYC).", "RPBE single point of a bulk crystal, in VASP, 2 runs (1 to 2 atoms): 9 to 16 s each on 16 vCPUs (AMD EPYC).", "PBEsol bands with spin–orbit coupling of a film, in VASP, 2 runs (5 to 11 atoms): 2,036 to 19,130 s each on 16 vCPUs (AMD EPYC, Intel Xeon).", "PBEsol relaxation of a film, in VASP, which ended unfinished (11 atoms): 1,880 s on 16 vCPUs (Intel Xeon).", "r²SCAN relaxation of a molecule, in VASP, 2 runs (2 atoms): 21 to 35 s each on 16 vCPUs (AMD EPYC).", "r²SCAN single point of a molecule, in VASP (2 atoms): 20 s on 16 vCPUs (AMD EPYC).", "PBEsol relaxation of a molecule, in VASP, 2 runs (2 atoms): 8 to 25 s each on 16 vCPUs (AMD EPYC, Intel Xeon).", "PBEsol single point of a molecule, in VASP (2 atoms): 11 s on 16 vCPUs (AMD EPYC).", "RPBE relaxation of a molecule, in VASP, 2 runs (2 atoms): 7 to 18 s each on 16 vCPUs (AMD EPYC, Intel Xeon).", "RPBE single point of a molecule, in VASP (2 atoms): 19 s on 16 vCPUs (AMD EPYC)."]}